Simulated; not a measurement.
{"formula": "La2RhCuAu", "space_group": "P2_1/m", "property": "orbital make-up of the electronic states", "method": {"name": "r²SCAN, with Löwdin's projections of the states", "program": "our DFT code", "known_error": "In our tests on 61 crystals, our DFT code and VASP agreed within 0.05 eV on a centre and 1 point on a share nine times in ten, but another choice of orbitals often changes a share by 10 to 60% of itself, and typically moves a centre by 0.1 eV, or by 0.3 for an early metal's d and 0.7 for a metal's p."}, "notes": ["Our DFT code projects the states on free atoms' orbitals, made orthogonal by Löwdin's method, and our own script averages over energy, so counts and shares are approximate.", "A shell's centre is the mean energy of the middle 80% of its filled states, over all its element's atoms, and its marks are the means around their 10% and 90% points. Its count includes its share of the bonds, so a formally empty shell has one too.", "Energies are from the Fermi level, and states are counted down to −12 eV, or −17 for La 5d. A shell may have gaps between its marks, so its centre is a mean and needn't be a level. Weight in a distant band can pull a mark far out, and the centre too.", "Densities of states are of both spins, and are converged to about 5%, except beside narrow peaks and in dips. Those at the Fermi level are averaged over about 0.1 eV, so beside a steep edge they take in its tail.", "The rest of the states lies in shells that aren't named, such as most elements' outer s, or in no orbital, as between the atoms. Most metals' empty p shells aren't projected on, so their neighbours' counts and shares take in part of that weight.", "The d shell of La is wide enough to take in part of the neighbours' states, so its weight in the filled states and at the Fermi level can be too high.", "The f shell of La is empty in the free atom, so its count is mixed in from other states, and its weight in the filled states and at the Fermi level depends much on the projection.", "These states are calculated without spin–orbit coupling, which would split Au 5d."], "structure": {"cell": {"a": 7.254, "b": 4.336, "c": 7.702, "beta": 106.78}, "sites": [["La", "2e", 0.1429, 0.25, 0.3534], ["La", "2e", 0.2813, 0.25, 0.9416], ["Rh", "2e", 0.8679, 0.25, 0.9014], ["Cu", "2e", 0.5477, 0.25, 0.6499], ["Au", "2e", 0.6679, 0.25, 0.3447]], "relaxed_in": "r²SCAN", "starting_structure": "a calculated one from the Alexandria database"}, "values": {"filled_shells": {"La 5d": {"electrons_per_atom": 2.2, "centre_eV": -2.34, "lower_mark_eV": -5.0, "upper_mark_eV": -0.3}, "La 4f": {"electrons_per_atom": 0.2, "centre_eV": -2.07, "lower_mark_eV": -4.3, "upper_mark_eV": -0.3}, "Rh 4d": {"electrons_per_atom": 8.3, "centre_eV": -2.56, "lower_mark_eV": -3.6, "upper_mark_eV": -1.4}, "Cu 3d": {"electrons_per_atom": 9.7, "centre_eV": -2.68, "lower_mark_eV": -3.9, "upper_mark_eV": -1.9}, "Au 5d": {"electrons_per_atom": 9.6, "centre_eV": -4.99, "lower_mark_eV": -5.4, "upper_mark_eV": -3.8}}, "states_at_the_fermi_level_per_eV_per_atom": 0.68, "mean_states_per_eV_per_atom_in_ranges_from_the_fermi_level": {"−1.5 to 0 eV": 0.51, "−0.3 to 0 eV": 0.67, "0 to 0.3 eV": 0.63, "0 to 1.5 eV": 0.83}, "shares_at_the_fermi_level_percent": {"La 5d": 54, "Rh 4d": 9, "La 4f": 5, "Cu 3d": 3, "Au 5d": 2, "the rest": 27}, "states_at_the_fermi_level_per_eV_per_atom_of_its_element": {"La 5d": 0.92, "La 4f": 0.087, "Rh 4d": 0.31, "Cu 3d": 0.11, "Au 5d": 0.064}}, "ground_state": {"method": "r²SCAN", "program": "our DFT code", "energy_above_hull_meV_per_atom": 75, "magnetic_order": "none"}, "notes_on_the_results": {"notes": ["Within 1.5 eV of the Fermi level the density of states, per eV and atom and averaged over about 0.1 eV, is highest (1.12) at +1.25 eV. Within 1.5 eV of the Fermi level it is lowest (0.42) at −0.85 eV."]}, "run_times": {"this_property": ["Our DFT code, r²SCAN single point with density of states (10 atoms, 200 k-points, 1,350-point k-mesh for the density of states): 46 s on 16 vCPUs (AMD EPYC)."]}}